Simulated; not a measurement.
{"formula": "Mg2Ga2Se2S3", "space_group": "P-3m1", "property": "Seebeck coefficient against doping and temperature", "of": {"carriers": "holes"}, "method": {"name": "Boltzmann equation at a constant relaxation time, on HSE06's bands with spin–orbit coupling, as our own script fitted them to its levels and r²SCAN's", "program": "The DFT code and BoltzTraP2 26.3.1", "known_error": "In our only tests with gaps over 1 eV in r²SCAN, on three oxides and TiCoSb, whose gaps reach 2.2 eV, it fell short of all 14 measured coefficients, typically by a third. Our checks add no k-points between the lines that a note describes, so a value can occasionally be off by several times what they show, above all where many bands cross near an edge, as in a supercell."}, "notes": ["Each mass is that of one parabolic band with as many holes and the same conductivity or Seebeck coefficient.", "While one sign of carrier conducts, the coefficient depends on how the relaxation time changes with energy, and not on its length. The second set of values has scattering in proportion to the density of states, which in doped crystals missed measurements by more, nearly always falling short, and sometimes had the wrong sign.", "Doping only moves the Fermi level in the static crystal's bands, which is crude at 10²¹ per cm³. Phonon drag and polarons are left out, and whether the crystal can be so doped or so heated isn't calculated.", "The remaining notes are on the crystal's structure and ground state.", "The gap in r²SCAN+rVV10 is typically 20 to 30% too narrow, by our tests."], "caution": "Some of these results are doubtful; see the notes after them.", "structure": {"cell": {"a": 3.777, "c": 15.534}, "sites": [["Mg", "2d", "1/3", "2/3", 0.0964], ["Ga", "2d", "1/3", "2/3", 0.6789], ["Se", "2d", "1/3", "2/3", 0.3934], ["S", "1a", 0, 0, 0], ["S", "2d", "1/3", "2/3", 0.8193]], "relaxed_in": "r²SCAN+rVV10", "starting_structure": "a calculated one, made by putting other elements into a structure from the Materials Project or the Crystallography Open Database and relaxing it with the learned potential PET-OMat"}, "values": {"net_doping_per_cm3": [1e+18, 1e+19, 1e+20, 1e+21], "seebeck_coefficient_microvolt_per_K": {"300 K": [607, 411, 234, 68], "600 K": [704, 506, 310, 118], "900 K": [747, 548, 351, 158]}, "seebeck_coefficient_with_scattering_by_density_of_states_microvolt_per_K": {"300 K": [520, 326, 168, 62], "600 K": [659, 461, 272, 96], "900 K": [707, 508, 312, 119]}, "seebeck_coefficient_by_axis_microvolt_per_K": {"a": {"300 K": [607, 411, 234, 68], "600 K": [704, 506, 310, 118], "900 K": [746, 548, 350, 156]}, "c": {"300 K": [610, 415, 233, 100], "600 K": [735, 537, 343, 167], "900 K": [813, 615, 418, 233]}}, "conductivity_over_relaxation_time_1e18_per_ohm_m_s": {"300 K": [0.012, 0.12, 1.2, 14], "600 K": [0.013, 0.13, 1.3, 13], "900 K": [0.013, 0.13, 1.3, 13]}, "conductivity_over_relaxation_time_by_axis_1e18_per_ohm_m_s": {"a": {"300 K": [0.018, 0.18, 1.7, 20], "600 K": [0.019, 0.19, 1.9, 20], "900 K": [0.019, 0.19, 1.9, 19]}, "c": {"300 K": [0.00038, 0.0038, 0.037, 0.46], "600 K": [0.00043, 0.0043, 0.044, 0.56], "900 K": [0.00055, 0.0055, 0.056, 0.68]}}, "fermi_level_below_the_valence_band_top_eV": {"300 K": [-0.11, -0.05, 0.02, 0.15], "600 K": [-0.29, -0.17, -0.04, 0.14], "900 K": [-0.48, -0.3, -0.11, 0.12]}, "conductivity_mass_in_electron_masses": {"300 K": [2.3, 2.3, 2.4, 2.1], "600 K": [2.2, 2.2, 2.2, 2.1], "900 K": [2.2, 2.2, 2.2, 2.2]}, "seebeck_mass_in_electron_masses": {"300 K": [2.4, 2.4, 2.8, 2.3], "600 K": [2.6, 2.6, 2.6, 2.2], "900 K": [2.4, 2.4, 2.4, 2.2]}, "highest_power_factor_over_relaxation_time_1e10_W_per_m_K2_s": {"300 K": 9.5, "600 K": 20, "900 K": 32}, "doping_at_that_power_factor_per_cm3": {"300 K": 4e+20, "600 K": 6e+20, "900 K": 1e+21}, "seebeck_coefficient_at_that_power_factor_microvolt_per_K": {"300 K": 134, "600 K": 159, "900 K": 158}, "gap_of_these_bands_eV": 2.48}, "ground_state": {"method": "r²SCAN+rVV10", "program": "dft", "energy_above_hull_meV_per_atom": 2, "magnetic_order": "none"}, "notes_on_the_results": {"notes": ["The bands are r²SCAN's, corrected by a fit to HSE06's own levels at 37 k-points. Near the edges the fit misses a point that is left out of it by about 1 meV, on average.", "The bands have a gap of 2.48 eV, against a gap of 1.98 eV in r²SCAN with spin–orbit coupling.", "The sums count the calculated bands' states within 1.2 eV of the band edges, with BoltzTraP2's limit on the Fermi function's argument (fd._FD_XMAX) set to 60. For the second set, our script finds the mean squared velocity at each energy in bins of 0.005 meV, on up to eight randomly shifted k-meshes.", "BoltzTraP2 interpolated the bands from 956 k-points that symmetry leaves distinct, and misses further points near the edges by about 1 meV. The crystal's lattice planes lie up to 15.5 Å apart, so each k-point near a band edge was put on a line of 16 across the zone, at right angles to those planes. As a check, the sums were repeated with lines of half as many, and with a Fourier series that is smoother from one line to the next, each time with other random shifts. That changes the given tables of Seebeck coefficients and conductivities by 2% or less, with a coefficient's size taken as at least 86 μV/K and at most 500.", "The values without an axis are for grains of all orientations side by side. It can conduct under 5% as well along c as it does at best, so the coefficient there is of little use.", "The highest power factor is sought among the dopings of 10¹⁷ to 10²¹ per cm³ that give the coefficient the carriers' own sign, and leave the Fermi level within 0.5 eV of the gap. At 900 K it is still rising at one of those limits."]}, "run_times": {"this_property": ["r²SCAN single point, 2 runs (9 atoms): 5 s (72 k-points) and 9 s (225 k-points) on 4 vCPUs (Intel Xeon 6975P-C).", "r²SCAN single point with band energies, 2 runs (9 atoms, 72 k-points): 4 s (bands at 3 k-points) and 7 s (bands at 38 k-points) on 4 vCPUs (Intel Xeon 6975P-C).", "r²SCAN+SOC single point with band energies, 4 runs (9 atoms, 72 k-points): from 8 s (bands at 27 k-points) to 21 s (bands at 96 k-points) on 16 vCPUs (AMD EPYC), summing to 49 s.", "r²SCAN+SOC single point with band energies, 2 runs (9 atoms, 72 k-points): 16 s (bands at 3 k-points) and 17 s (bands at 7 k-points) on 4 vCPUs (AMD EPYC).", "Gaussian-process model of a hybrid's correction to the bands, 3 runs: 1 to 2 s each on 4 vCPUs (AMD EPYC), summing to 5 s.", "HSE06+SOC single point with band energies, 2 runs (9 atoms, 36 k-points, light settings): 93 s (bands at 12 k-points) and 1.9 min (bands at 18 k-points) on 16 vCPUs (AMD EPYC).", "r²SCAN+SOC single point with band energies, 6 runs (9 atoms, 72 k-points): from 35 s to 53 s (both of those: bands at 141 k-points) on 16 vCPUs (Intel Xeon), summing to 4.4 min.", "BoltzTraP2, band interpolation and Boltzmann transport, 3 runs (9 atoms, 11 bands): from 34 s to 59 s (both of those: 956 irreducible k-points) on 4 vCPUs (AMD EPYC), summing to 2.4 min.", "Together these used 2.6 vCPU-hours."]}}